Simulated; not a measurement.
{"formula": "Rb2PbMnI6", "space_group": "R-3", "property": "magnetic ordering temperature, exchange couplings and magnons", "method": {"name": "r²SCAN+U+rVV10 (U = 1.7 eV on Mn) fit to collinear orders' energies, with a classical Monte Carlo", "program": "The DFT code and UppASD 6.0.2", "known_error": "On oxides and fluorides with a U it was mostly too low, and came within a quarter of the measured ordering temperature for 7 of 9 in our first test but only 1 of 11 in a second, where it gave 0.1 to 2 times the measured one, and it was far too high for a ferromagnetic iodide."}, "notes": ["These values belong to the calculated collinear order, which may well not be the real one, and another order would have others.", "The couplings are from the energies of collinear orders, with the relaxed crystal held. 10 runs were made, in cells of up to 40 atoms. The k-meshes have 6 to 18 points.", "The Curie–Weiss temperature is much rougher than an ordering temperature, and can have the wrong sign where couplings compete.", "With the same couplings, quantum spins S would have mean-field and Curie–Weiss temperatures (S + 1)/S times as large as these classical ones.", "With a U the couplings and magnons may still be too strong. Classical spins order too low, which can hide that in the temperature.", "The values leave out spin–orbit coupling.", "The remaining notes are on the crystal's structure and ground state.", "In our tests on five chlorides and bromides, the gap in r²SCAN with a U was up to 1.5 eV too narrow.", "With spin–orbit coupling a gap in r²SCAN+U+rVV10 is usually too narrow, so it needn't be nearer the real one than the gap without.", "r²SCAN+U+rVV10 can choose the wrong magnetic order, or give one to a crystal that really has none."], "caution": "Some of these results are doubtful; see the notes after them.", "values": {"neel_temperature_K": null}, "structure": {"cell": {"a": 8.549, "c": 19.907}, "sites": [["Rb", "6c", 0, 0, 0.2585], ["Pb", "3a", 0, 0, 0], ["Mn", "3b", 0, 0, 0.5], ["I", "18f", 0.0207, 0.4329, 0.2485]], "relaxed_in": "r²SCAN+U+rVV10 (U = 1.7 eV on Mn)", "starting_structure": "a calculated one from the Alexandria database"}, "ground_state": {"method": "r²SCAN+U+rVV10", "program": "dft", "energy_above_hull_meV_per_atom": 43, "magnetic_order": "antiferromagnetic"}, "notes_on_the_results": {"notes": ["The fit is too poor for any of the figures below to be given as a value. Such a misfit comes from couplings of more than two spins, from orbitals that are filled differently in different orders, or from longer couplings than could be fitted.", "They are fitted to E = −Σ J e·e over pairs of unit vectors, so a positive J favours parallel spins. There are 2 couplings, out to 8.5 Å, which take in those of longer bonds. Of the couplings, 1 is too small to tell from none, and taken as none. The fit misses the energies by 1.8 meV per spin, where those energies span 7.8 meV per spin. The spins are Mn 5.0 μB, by the orders' net moments.", "The chief couplings in meV, each with the first atom's number of such neighbours and how their spins lie: Mn–Mn −0.75 (6 at 8.27 Å, 33% opposed).", "All of one atom's couplings add up to: Mn −1.51 meV. In such a sum each counts as positive where it favours this order. In the model, parallel spins lie 1.5 meV per spin above this order, with the structure held.", "Cooled in UppASD, the model ends in another collinear order, 3.0 meV per spin below this order. In that state the Mn–Mn pairs at 8.27 Å that are parallel in this order have a mean cosine of −1.00. The gain is under twice what the fit misses its own energies by, so it doesn't show which state is really lower.", "In a classical Monte Carlo (UppASD) the cooled state orders at 13 K, against 17 K in mean field. That state isn't the collinear order that was calculated. The order's stiffness depends on distant couplings, which stand in for all longer ones, so the Monte Carlo's figure is rough. The Curie–Weiss temperature is −17 K for these classical spins.", "The remaining notes are on the crystal's structure and ground state.", "The ground state's band edges weren't searched for again with spin–orbit coupling, so its gap with that may be too wide."]}, "run_times": {"this_property": ["r²SCAN+U+rVV10 single point, 10 runs (spin-polarised): from 9 s (20 atoms, 16 k-points) to 39 s (40 atoms, 6 k-points) on 16 vCPUs (Intel Xeon), summing to 3.6 min.", "UppASD, classical Heisenberg Monte Carlo temperature scan with the model's ground state (2 spins and 6 couplings per cell, supercells of some thousands of spins): 25 s on 16 vCPUs (AMD EPYC).", "Together these used 65 vCPU-minutes."]}}